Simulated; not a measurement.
{"formula": "Y4CoAl", "space_group": "F-43m", "property": "magnetic moments under pressure", "method": {"name": "r²SCAN, from cells of slightly less and more volume with the shape and atoms relaxed, at 0 K", "program": "dft", "known_error": "In our tests of r²SCAN on three strongly magnetic metals, the net moment's fall with pressure was within 12% of the measured one in two of them, but three times too small in YFe₂, and in 29 crystals whose d ln m/d ln V was 1 or more, another meta-GGA found no magnetic order in half, and typically differed by a factor of two in the rest."}, "notes": ["The remaining notes are on the crystal's structure and ground state.", "r²SCAN puts the magnetic metals Cr, Fe and Co too low in energy beside many of their compounds, so one that has been made can seem unstable, most of all where that element is among its competing phases.", "r²SCAN can give a metal moments that are too large, or that the real one lacks, and can choose the wrong order."], "caution": "The crystal's structure or ground state is in some doubt; see the notes after the results.", "values": {"log_moment_slope_with_log_volume": 9.95, "hydrostatic_bulk_modulus_GPa": 57.6}, "structure": {"cell": {"a": 13.371}, "sites": [["Y", "16e", 0.0999, 0.0999, 0.0999], ["Y", "24f", 0.3109, 0, 0], ["Y", "24g", 0.5585, 0.25, 0.25], ["Co", "16e", 0.8907, 0.8907, 0.8907], ["Al", "16e", 0.327, 0.327, 0.327]], "relaxed_in": "r²SCAN", "starting_structure": "a calculated one from the Open Quantum Materials Database"}, "ground_state": {"method": "r²SCAN", "program": "dft", "energy_above_hull_meV_per_atom": 16, "magnetic_order": "ferrimagnetic", "kind_of_order_is_decided_in_this_method": false}, "notes_on_the_results": {"notes": ["With 2% less and more volume (steps of 0.02 in ln V), and the shape and atoms relaxed, in the same magnetic order, the pressure changes by +1.20 and −1.10 GPa, which is a bulk modulus of 57.6 GPa.", "The integral of the spin density's size, which is 0.22 μB per atom, changes by −19.54% when squeezed and by +20.26% when stretched, so d ln m/d ln V is 9.95. The net moment changes by −0.044 and +0.050 μB per formula unit.", "The remaining notes are on the crystal's structure and ground state.", "The magnetic order is undecided, since the lowest states are too close to rank with confidence."]}, "run_times": {"this_property": ["r²SCAN relaxation in a fixed cell, 3 runs (24 atoms, 6×6×6 k-mesh, spin-polarised): from 89 s to 2.0 min (both of those: 3 steps) on 16 vCPUs (Intel Xeon), summing to 5.2 min."]}}